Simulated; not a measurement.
{"material": "amorphous Ta₆₄Nb₂₇Si₉ oxide", "family": "optical oxide films and glasses", "design": {"base": "Ta", "second": "Nb", "second_percent": 27, "third": "Si", "third_percent": 9, "fourth": null, "fourth_percent": 0}, "nominal_atomic_percent": {"Nb": 7.81, "O": 71.06, "Si": 2.6, "Ta": 18.52}, "method": "One cell of this glass, which learned potentials quenched from the melt and DFT then relaxed. One cell's values scatter about the glass's. Springs kept the hot anions from pairing. So fast a quench leaves more disorder than a real glass has, and the composition may really crystallise or unmix. VASP then calculated the cells in r²SCAN+rVV10 at one k-point, without spin. A learned potential proposes how the ions follow a strain or a field, and directions in which it slides are pinned. That can leave one cell's modulus a fifth too high. The moduli are Voigt's averages, an upper bound. Neighbours are counted within 1.32 times the cation's usual distance to its three nearest anions, and their means are over the cations. The mean bond length averages each kind of bond's median. The formation energy is from the elements' crystals and molecules, with no correction. The electrons' responses are plain r²SCAN's. The spectrum is of independent electrons on a finer mesh, with the empty bands raised by HSE06's shift. Tauc's line is fitted where α is 30,000 to 200,000 per cm, and no gap is given where it ends well below the cells' lowest transitions. The index is at 633 nm, from ε∞ in a finite field, with that spectrum's dispersion.", "check_against_measurements": {"summary": "Against measurements on dense films and bulk glasses of oxides and oxynitrides, this method's mean error, and its root-mean-square error in a change, were: density 1% low and 5% (45 cases); Young's modulus 18% low and 21% (29 cases); index 1% high and 3% (34 cases); dielectric constant κ 3% low and 37% (76 cases); Tauc gap 13% low and 23% (31 cases, and 1 with no value). Over amorphous materials of all sorts, they were 1% high and 2% for 50 bond lengths, and 1% high and 13% for 53 coordination numbers. No formation energy or thermal conductivity was compared.", "properties": {"density": {"bar": "met", "least_change_taken_as_resolved": "12%"}, "Young's modulus": {"bar": "missed, with an error in a change of 21% (23% among films), against a bar of 11% and 64% for predicting no change", "least_change_taken_as_resolved": "26%"}, "refractive index": {"bar": "missed, with an error in a change of 4.1% among films, against a bar of 3.5% and 19% for predicting no change", "least_change_taken_as_resolved": "7%"}, "dielectric constant κ": {"bar": "missed, with an error in a change of 37% (45% among films), against a bar of 15% and 90% for predicting no change", "least_change_taken_as_resolved": "57%"}, "Tauc gap": {"bar": "missed, with an error in a change of 23%, against a bar of 9% and 39% for predicting no change", "least_change_taken_as_resolved": "26%"}, "mean bond length": {"bar": "missed, with an error in a change of 2.7% among films, against a bar of 2% and 22% for predicting no change", "least_change_taken_as_resolved": "4%"}, "mean coordination number": {"bar": "missed, with an error in a change of 13% (15% among films), against a bar of 10% and 69% for predicting no change", "least_change_taken_as_resolved": "17%"}}}, "atoms_in_the_cell": {"Nb": 7, "O": 71, "Si": 3, "Ta": 19}, "density_g_per_cm3": 6.333, "youngs_modulus_gpa": 103.191, "mean_coordination": 5.517, "mean_bond_length_angstrom": 1.942, "formation_energy_ev_per_atom": -2.965, "static_dielectric_constant": 18.965, "refractive_index": 2.091, "tauc_gap_ev": 4.356, "bulk_modulus_gpa": 74.866, "shear_modulus_gpa": 40.617, "electronic_dielectric_constant": 4.182, "hse06_gap_between_levels_at_gamma_ev": 4.394, "failures": [], "structure_from_the_learned_potential": {"cubic_cell_side_angstrom": 11.201, "positions_angstrom": {"Nb": [[6.823, 2.641, 4.663], [0.328, 1.456, 1.456], [4.493, 4.444, 0.45], [8.684, 3.338, 9.166], [2.187, 2.297, 9.714], [5.918, 10.417, 5.648], [2.083, 6.99, 10.439]], "O": [[3.812, 9.726, 0.929], [3.43, 7.966, 9.494], [6.041, 9.686, 7.323], [10.461, 8.503, 1.602], [1.351, 7.333, 2.21], [5.559, 6.159, 1.108], [11.009, 6.66, 6.983], [4.902, 9.926, 9.555], [10.776, 3.872, 6.457], [7.203, 0.966, 1.035], [2.041, 4.826, 6.502], [1.707, 5.836, 9.01], [0.25, 0.395, 7.784], [8.537, 6.035, 1.116], [6.0, 10.351, 2.551], [7.416, 4.08, 7.923], [9.822, 1.974, 1.685], [2.304, 9.518, 3.407], [4.312, 7.84, 2.795], [1.767, 1.879, 6.15], [4.185, 2.621, 1.07], [7.031, 6.547, 3.024], [0.12, 7.527, 4.276], [3.572, 0.56, 2.953], [7.325, 0.897, 5.319], [9.099, 10.223, 0.182], [3.092, 5.967, 0.36], [1.55, 8.914, 10.958], [0.493, 10.846, 1.922], [7.105, 8.674, 0.952], [0.077, 6.96, 10.66], [2.957, 0.684, 10.53], [8.973, 7.632, 10.464], [1.357, 4.905, 3.86], [4.686, 9.532, 4.696], [9.646, 5.64, 3.601], [7.807, 2.874, 3.009], [7.781, 5.528, 9.989], [3.552, 2.25, 8.266], [8.781, 10.821, 3.014], [4.149, 7.708, 6.919], [1.653, 2.454, 2.387], [7.649, 2.271, 10.196], [5.921, 7.29, 9.929], [6.564, 7.096, 7.664], [2.226, 10.207, 8.64], [5.133, 4.7, 9.917], [7.456, 9.668, 4.9], [4.43, 0.537, 6.085], [9.291, 3.758, 11.128], [6.414, 3.793, 0.881], [3.63, 5.945, 4.882], [0.769, 9.119, 6.816], [3.212, 3.299, 4.669], [10.047, 1.194, 5.446], [9.61, 2.183, 8.132], [10.876, 9.509, 9.19], [0.617, 1.753, 10.86], [2.799, 3.685, 10.617], [8.818, 7.288, 5.621], [4.867, 5.216, 7.273], [11.042, 5.181, 1.221], [0.968, 3.07, 8.435], [5.387, 2.3, 3.546], [4.183, 4.668, 2.566], [5.438, 2.951, 6.009], [10.204, 4.9, 9.103], [10.666, 9.784, 4.372], [5.893, 6.482, 5.059], [7.651, 4.332, 5.209], [9.433, 9.734, 6.483]], "Si": [[2.497, 4.739, 4.982], [0.726, 10.107, 8.101], [4.681, 6.375, 6.172]], "Ta": [[3.159, 10.025, 10.322], [10.554, 8.227, 5.924], [0.469, 5.045, 7.693], [9.805, 5.686, 10.938], [7.677, 10.47, 1.576], [0.222, 5.992, 2.858], [0.584, 9.095, 2.894], [7.097, 6.973, 0.266], [11.164, 1.992, 6.795], [8.068, 6.013, 4.518], [7.913, 2.741, 1.042], [10.342, 8.871, 10.899], [9.054, 10.811, 4.961], [3.599, 2.404, 2.804], [3.714, 2.165, 6.424], [4.135, 9.885, 2.757], [5.101, 6.284, 3.14], [6.331, 5.461, 8.605], [5.173, 8.354, 8.452]]}}, "structure_relaxed_by_dft": {"cubic_cell_side_angstrom": 11.166, "positions_angstrom": {"Nb": [[6.826, 2.672, 4.608], [0.321, 1.327, 1.376], [4.464, 4.396, 0.415], [8.631, 3.318, 9.091], [2.19, 2.268, 9.65], [5.914, 10.42, 5.688], [2.096, 6.916, 10.322]], "O": [[3.672, 9.786, 1.036], [3.432, 7.966, 9.438], [6.028, 9.731, 7.391], [10.52, 8.094, 1.746], [1.574, 7.365, 2.351], [5.483, 6.115, 1.09], [10.885, 6.629, 7.027], [4.932, 9.882, 9.657], [10.716, 3.86, 6.386], [7.198, 0.911, 0.954], [1.993, 4.871, 6.425], [1.765, 5.75, 8.917], [0.217, 0.371, 7.738], [8.453, 5.814, 1.113], [5.987, 10.333, 2.608], [7.414, 4.106, 7.814], [9.792, 1.854, 1.607], [2.305, 9.607, 3.602], [4.286, 7.88, 2.778], [1.768, 1.893, 6.102], [4.146, 2.577, 1.041], [6.96, 6.649, 2.916], [0.197, 7.499, 4.353], [3.623, 0.617, 3.076], [7.295, 0.904, 5.304], [9.197, 10.08, 0.377], [3.063, 5.936, 0.338], [1.531, 8.814, 10.968], [0.46, 10.616, 1.779], [7.061, 8.636, 0.958], [0.099, 6.9, 10.496], [3.003, 0.709, 10.509], [9.0, 7.558, 10.594], [1.291, 4.933, 3.775], [4.687, 9.492, 4.759], [9.593, 5.778, 3.495], [7.827, 2.83, 2.942], [7.769, 5.498, 9.928], [3.555, 2.282, 8.225], [8.742, 10.78, 3.037], [4.164, 7.736, 6.893], [1.617, 2.324, 2.339], [7.531, 2.294, 10.098], [5.948, 7.252, 9.909], [6.56, 7.102, 7.628], [2.168, 10.217, 8.717], [5.113, 4.673, 9.852], [7.423, 9.63, 4.94], [4.426, 0.583, 6.066], [9.27, 3.671, 11.057], [6.351, 3.752, 0.867], [3.591, 5.982, 4.816], [0.76, 9.029, 6.912], [3.174, 3.35, 4.634], [10.023, 1.221, 5.382], [9.549, 2.151, 8.063], [10.801, 9.508, 9.28], [0.603, 1.662, 10.757], [2.759, 3.667, 10.57], [8.767, 7.316, 5.577], [4.83, 5.233, 7.214], [11.054, 5.196, 1.151], [0.945, 3.042, 8.372], [5.386, 2.404, 3.498], [4.083, 4.641, 2.518], [5.447, 2.992, 5.956], [10.18, 4.837, 9.072], [10.614, 9.732, 4.391], [5.86, 6.489, 4.987], [7.635, 4.384, 5.07], [9.416, 9.739, 6.509]], "Si": [[2.428, 4.789, 4.898], [0.675, 10.066, 8.154], [4.648, 6.399, 6.112]], "Ta": [[3.173, 9.999, 10.347], [10.503, 8.207, 5.947], [0.438, 5.009, 7.635], [9.774, 5.633, 10.875], [7.661, 10.407, 1.585], [0.214, 6.114, 2.759], [0.674, 9.051, 2.979], [7.098, 6.904, 0.324], [11.138, 1.982, 6.757], [8.01, 6.093, 4.417], [7.88, 2.71, 0.991], [10.472, 8.774, 11.011], [9.016, 10.795, 4.97], [3.558, 2.458, 2.791], [3.72, 2.222, 6.376], [4.129, 9.916, 2.85], [5.022, 6.29, 3.087], [6.318, 5.453, 8.543], [5.186, 8.347, 8.454]]}}, "run_times": ["melt and quench on the learned potential PET-MAD-S 1.6, 6 runs (97 to 100 atoms): 4,033 to 11,527 s each on 4 vCPUs (AMD EPYC, Intel Xeon).", "r²SCAN+rVV10 relaxation in VASP, 6 runs (97 to 100 atoms): 725 to 2,838 s each on 16 vCPUs (AMD EPYC, Intel Xeon).", "r²SCAN response to a field in VASP, 4 runs (97 to 100 atoms): 1,332 to 3,751 s each on 16 vCPUs (AMD EPYC, Intel Xeon).", "r²SCAN+rVV10 force constants in VASP, 4 runs (97 to 100 atoms): 517 to 873 s each on 16 vCPUs (AMD EPYC, Intel Xeon).", "r²SCAN+rVV10 elastic constants in VASP, 6 runs (97 to 100 atoms): 805 to 1,284 s each on 16 vCPUs (AMD EPYC, Intel Xeon).", "HSE06 levels in VASP, 4 runs (97 to 100 atoms): 195 to 407 s each on 16 vCPUs (AMD EPYC, Intel Xeon).", "r²SCAN optical spectrum in VASP, 4 runs (97 to 100 atoms): 756 to 1,212 s each on 16 vCPUs (AMD EPYC, Intel Xeon).", "r²SCAN response to a field in VASP (again, by damped steps, as the Born charges had missed their sum rule) (97 atoms): 3,098 s on 16 vCPUs (Intel Xeon)."]}